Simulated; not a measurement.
{"material": "amorphous SiO₂/largely crystalline HfO₂ with an oxide layer of 75% B and 25% Ag", "family": "dipole layers between amorphous silica and largely crystalline hafnia", "design": {"dopant": "Ag", "codopant": "B", "share": 75}, "added_cations_1e14_per_cm2": {"Ag": 1.81, "B": 5.44}, "method": "Learned potentials made this structure. NEP89 quenched the two films, and PET-MAD relaxed them, and then, with every mass set to 25 u, melted the middle of the stack at 5000 K, held it at 3200 K for 4.5 ps, cooled it to 1400 K in 9 ps and then to 100 K, and relaxed it. r²SCAN at 500 eV (PAW, Γ point, dipole correction) then relaxed it for up to 12 steps, towards 0.12 eV/Å. Atoms tagged 0 stayed where the potentials put them, and those tagged 2 moved as one body. The undoped stacks' and crystalline oxides' values were calculated beforehand in the DFT code, with the same PAW files. A threshold shift is the vacuum step of a blank, which is the same stack with a layer of HfO₂, less this stack's.", "check_against_measurements": "This method missed its check: for six elements, differences between mean shifts were 0.32 V off, where 0.25 was allowed and predicting no change gives 0.44. That supports a large change's direction, and not its size. The other quantities are unchecked. No measured shift was compared for Ag. No measured shift was compared for B.", "limits": "There is no silicon channel, gate metal or fixed charge, and the layer was put at the interface by hand. The potentials have no explicit long-range electrostatics. PET-MAD's energies favour large dipoles more than r²SCAN's do, so it probably exaggerates differences between layers. The slab's free faces can set its gap. The melt's height is fixed by an assumed volume for each oxide, which the added thickness mostly repeats.", "note": "This is one small glass. Its step scatters from glass to glass by 0.6 to 1.2 V, depending on the layer, so only the mean of many is a prediction. A state's shares are as the DFT code divides it among the atoms, and another division would give other shares.", "zero_of_the_shifts": "The blank only adds HfO₂ to HfO₂, which should shift nothing, yet its vacuum step lies 0.26 ± 0.05 V from that of the stack with no layer, for an unknown cause. So the zero of these shifts is unsure by about that much, and those from the blank were mostly more negative than the measured ones.", "threshold_shift_of_all_cells_V": {"mean": -0.613, "standard_error": 0.095, "cells": 127, "mean_from_the_stack_with_no_layer": -0.352}, "r2SCAN": {"vacuum_step_hafnia_less_silica_eV": -1.146, "slab_gap_eV": 3.689, "highest_filled_state_shares": {"O": 0.53, "Si": 0.01, "Hf": 0.01, "B": 0.01, "Ag": 0.44}, "lowest_empty_state_shares": {"O": 0.46, "Si": 0.02, "Hf": 0.11, "B": 0.02, "Ag": 0.4}, "threshold_shift_V": 0.379, "largest_force_left_eV_per_angstrom": 0.473, "dopants": {"Ag": {"effective_coordination_number": 5.64, "oxygen_bond_angstrom": 2.581, "share_of_its_oxygens_on_Si": 0.46, "share_of_its_oxygens_on_Hf": 0.54}, "B": {"effective_coordination_number": 2.97, "oxygen_bond_angstrom": 1.378, "share_of_its_oxygens_on_Si": 0.06, "share_of_its_oxygens_on_Hf": 0.88}}, "Si_O_Si_bridges": 48, "oxygens_on_one_Si": 1, "O_O_bonds": 0}, "structure_from_the_learned_potentials": {"cell_angstrom": [10.5, 10.5, 29.0], "elements": "O Si Si O O Si Si O O Si O O O O O O Si Si O O O O O Si O O O O O Si O O Si Si Si O O O O O Si O Si O O Si O Si O O O O O O Si Si Si O Si O Si O O O O O Si Si Si O O O O O Hf O O O O O Hf O Hf O Hf O O O O Hf O O O O O Hf O Hf Hf O Hf O O Hf Hf O O O O Hf O O Hf O O Hf Hf O Hf Hf O Hf Hf O O O Hf O O O O Hf O Hf O O Hf Hf O O O O O O O B B Ag O B O O O B O B O B O O Ag O", "tags": "100010010110110111110011000011111010011100101100100110011100101100100111222212212121221211222221122221211212112212211212111111212112211222111111111111111111111111", "positions_angstrom": [[1.141, 3.686, 10.896], [0.858, 0.258, 6.742], [0.683, 7.931, 6.394], [0.767, 7.976, 8.024], [6.127, 0.732, 15.402], [5.648, 7.048, 6.648], [1.409, 3.101, 6.807], [8.356, 6.276, 14.992], [6.904, 7.275, 5.596], [3.131, 1.516, 12.084], [0.191, 9.393, 12.26], [8.52, 2.298, 8.269], [4.642, 2.105, 12.32], [6.189, 0.177, 12.283], [2.857, 6.079, 8.113], [2.739, 10.459, 12.354], [2.548, 6.314, 12.305], [6.183, 1.744, 11.949], [9.496, 7.183, 11.354], [1.927, 8.946, 10.357], [10.346, 3.455, 6.548], [1.143, 9.414, 5.86], [2.186, 2.494, 12.985], [9.545, 8.804, 11.273], [4.306, 6.373, 5.992], [8.108, 4.556, 7.048], [7.948, 8.412, 7.68], [8.141, 2.042, 5.796], [8.06, 9.208, 11.687], [7.695, 2.614, 9.618], [8.708, 4.852, 11.932], [2.256, 6.227, 10.714], [5.287, 6.804, 11.472], [8.178, 8.204, 6.06], [6.516, 9.446, 11.317], [1.36, 10.481, 8.264], [1.685, 6.778, 5.866], [2.801, 1.731, 10.496], [6.387, 9.464, 9.695], [2.19, 7.828, 12.804], [8.206, 0.493, 6.35], [6.148, 6.028, 7.796], [8.758, 3.271, 12.176], [6.993, 0.261, 7.444], [1.668, 5.137, 13.049], [1.789, 9.208, 11.978], [1.627, 2.932, 8.394], [8.802, 3.104, 6.873], [9.922, 9.344, 9.791], [5.395, 8.51, 7.378], [6.852, 3.969, 9.299], [8.913, 2.628, 10.696], [4.714, 6.511, 9.991], [9.749, 0.4, 6.864], [2.838, 5.842, 6.519], [2.253, 3.104, 9.853], [8.342, 6.101, 11.017], [6.824, 6.374, 11.52], [6.639, 9.308, 8.113], [1.596, 1.596, 6.174], [1.134, 3.637, 12.526], [2.412, 4.269, 6.234], [5.381, 8.385, 11.818], [6.526, 1.748, 10.338], [9.667, 7.594, 5.87], [8.064, 9.692, 5.355], [3.34, 5.752, 9.599], [0.899, 9.18, 9.115], [7.376, 5.182, 8.365], [8.359, 5.98, 9.389], [10.151, 3.152, 13.027], [3.496, 4.15, 9.755], [4.607, 6.565, 21.834], [4.277, 8.314, 23.645], [3.128, 10.065, 23.219], [7.086, 4.815, 23.598], [6.31, 9.583, 17.707], [9.53, 8.318, 23.642], [7.128, 10.068, 21.639], [8.552, 4.917, 19.805], [0.465, 1.315, 22.112], [3.416, 5.81, 18.426], [5.721, 4.814, 22.12], [8.495, 8.421, 19.651], [3.131, 3.064, 23.216], [1.834, 4.82, 23.595], [1.003, 10.223, 14.893], [7.134, 6.559, 21.637], [5.51, 4.449, 16.256], [7.297, 10.05, 19.473], [4.604, 3.065, 21.826], [4.603, 10.068, 21.834], [9.856, 6.568, 21.829], [1.832, 1.315, 23.585], [9.529, 4.82, 23.645], [2.109, 9.963, 19.595], [3.288, 8.276, 19.593], [8.384, 6.565, 23.222], [5.72, 1.317, 22.124], [9.527, 1.311, 23.64], [8.383, 3.066, 23.227], [9.207, 0.515, 15.194], [1.879, 3.069, 21.632], [10.005, 5.049, 18.294], [4.911, 4.558, 18.198], [7.135, 3.065, 21.641], [4.038, 10.198, 14.718], [9.855, 3.069, 21.837], [0.787, 1.076, 19.902], [10.14, 1.223, 18.316], [9.849, 10.065, 21.824], [7.088, 8.315, 23.591], [7.634, 10.121, 16.006], [1.879, 10.062, 21.632], [1.884, 6.564, 21.632], [7.672, 3.13, 19.58], [7.315, 6.61, 19.528], [4.274, 1.319, 23.645], [4.79, 8.228, 18.2], [3.131, 6.564, 23.22], [9.509, 3.093, 18.33], [2.526, 10.396, 16.193], [1.996, 6.615, 19.514], [5.971, 8.364, 20.0], [0.769, 5.022, 19.876], [3.91, 1.362, 16.252], [0.47, 4.819, 22.118], [5.929, 6.585, 18.032], [1.836, 8.317, 23.589], [7.296, 8.396, 15.016], [0.686, 8.322, 19.964], [8.383, 10.064, 23.221], [7.085, 1.319, 23.6], [9.918, 8.313, 18.152], [5.803, 1.293, 19.832], [4.276, 4.811, 23.64], [0.469, 8.318, 22.114], [5.717, 8.316, 22.12], [8.725, 6.594, 18.03], [8.44, 1.253, 19.705], [6.018, 4.773, 19.943], [8.807, 10.204, 17.81], [7.869, 4.081, 15.726], [0.788, 6.766, 17.876], [4.188, 6.172, 12.526], [4.563, 1.537, 19.152], [0.052, 0.548, 15.446], [5.083, 8.282, 14.399], [4.242, 2.782, 18.767], [8.361, 7.584, 15.376], [0.564, 1.378, 16.466], [3.443, 8.724, 16.828], [6.849, 3.371, 17.772], [4.752, 0.655, 15.426], [7.335, 2.638, 12.719], [6.736, 3.95, 16.484], [10.02, 4.998, 16.165], [8.78, 5.112, 15.63], [9.338, 8.24, 16.096], [1.029, 9.816, 17.872], [0.869, 6.797, 15.384], [3.719, 0.459, 18.958]]}, "structure_after_r2SCAN": {"cell_angstrom": [10.5, 10.5, 29.0], "elements": "O Si Si O O Si Si O O Si O O O O O O Si Si O O O O O Si O O O O O Si O O Si Si Si O O O O O Si O Si O O Si O Si O O O O O O Si Si Si O Si O Si O O O O O Si Si Si O O O O O Hf O O O O O Hf O Hf O Hf O O O O Hf O O O O O Hf O Hf Hf O Hf O O Hf Hf O O O O Hf O O Hf O O Hf Hf O Hf Hf O Hf Hf O O O Hf O O O O Hf O Hf O O Hf Hf O O O O O O O B B Ag O B O O O B O B O B O O Ag O", "tags": "100010010110110111110011000011111010011100101100100110011100101100100111222212212121221211222221122221211212112212211212111111212112211222111111111111111111111111", "positions_angstrom": [[1.106, 3.746, 10.866], [0.858, 0.258, 6.742], [0.683, 7.931, 6.394], [0.767, 7.976, 8.024], [5.86, 1.822, 15.026], [5.648, 7.048, 6.648], [1.409, 3.101, 6.807], [8.117, 7.465, 14.603], [6.904, 7.275, 5.596], [3.182, 1.569, 12.319], [0.183, 9.406, 12.273], [8.52, 2.298, 8.269], [4.66, 2.37, 12.14], [6.003, 0.258, 12.218], [2.857, 6.079, 8.113], [2.734, 10.441, 12.333], [2.525, 6.346, 12.287], [6.149, 1.835, 11.865], [9.384, 7.28, 11.373], [1.929, 8.925, 10.335], [10.346, 3.455, 6.548], [1.143, 9.414, 5.86], [2.142, 2.624, 13.033], [9.495, 8.886, 11.277], [4.306, 6.373, 5.992], [8.108, 4.556, 7.048], [7.948, 8.412, 7.68], [8.141, 2.042, 5.796], [8.041, 9.415, 11.696], [7.723, 2.634, 9.61], [8.687, 4.916, 11.942], [2.233, 6.263, 10.7], [5.25, 6.837, 11.477], [8.178, 8.204, 6.06], [6.47, 9.508, 11.317], [1.36, 10.481, 8.264], [1.685, 6.778, 5.866], [2.732, 1.754, 10.675], [6.379, 9.446, 9.695], [2.17, 7.869, 12.789], [8.206, 0.493, 6.35], [6.148, 6.028, 7.796], [8.757, 3.331, 12.15], [6.993, 0.261, 7.444], [1.623, 5.209, 13.016], [1.782, 9.223, 11.926], [1.627, 2.932, 8.394], [8.802, 3.104, 6.873], [9.929, 9.382, 9.799], [5.395, 8.51, 7.378], [6.852, 3.969, 9.299], [8.949, 2.708, 10.671], [4.683, 6.534, 9.996], [9.749, 0.4, 6.864], [2.838, 5.842, 6.519], [2.238, 3.07, 9.892], [8.301, 6.141, 11.004], [6.787, 6.412, 11.489], [6.639, 9.308, 8.113], [1.596, 1.596, 6.174], [1.112, 3.729, 12.486], [2.412, 4.269, 6.234], [5.369, 8.42, 11.846], [6.594, 1.712, 10.29], [9.667, 7.594, 5.87], [8.064, 9.692, 5.355], [3.319, 5.747, 9.606], [0.899, 9.18, 9.115], [7.376, 5.182, 8.365], [8.35, 5.995, 9.382], [10.14, 3.232, 13.003], [3.473, 4.145, 9.765], [4.458, 7.823, 21.465], [4.128, 9.572, 23.276], [2.98, 11.323, 22.85], [6.937, 6.073, 23.23], [6.115, 10.787, 17.397], [9.381, 9.576, 23.273], [6.98, 11.326, 21.27], [8.447, 6.112, 19.441], [0.316, 2.573, 21.743], [3.429, 7.304, 18.053], [5.573, 6.072, 21.751], [8.342, 9.661, 19.32], [2.983, 4.322, 22.847], [1.685, 6.078, 23.226], [0.674, 11.119, 14.61], [6.986, 7.817, 21.268], [5.354, 5.661, 15.833], [7.127, 11.274, 19.107], [4.456, 4.323, 21.457], [4.454, 11.326, 21.465], [9.707, 7.826, 21.46], [1.683, 2.573, 23.216], [9.38, 6.078, 23.276], [1.97, 11.285, 19.241], [3.118, 9.602, 19.195], [8.236, 7.823, 22.853], [5.571, 2.575, 21.755], [9.378, 2.569, 23.271], [8.234, 4.324, 22.858], [8.928, 1.579, 14.853], [1.73, 4.327, 21.264], [9.898, 6.258, 17.905], [4.815, 5.882, 17.787], [6.986, 4.324, 21.272], [3.721, 11.584, 14.1], [9.706, 4.327, 21.468], [0.577, 2.333, 19.52], [9.956, 2.444, 17.92], [9.7, 11.323, 21.455], [6.939, 9.573, 23.222], [7.357, 11.217, 15.694], [1.73, 11.32, 21.263], [1.735, 7.822, 21.263], [7.511, 4.363, 19.212], [7.2, 7.819, 19.184], [4.125, 2.578, 23.276], [4.608, 9.349, 17.839], [2.982, 7.822, 22.851], [9.37, 4.313, 17.898], [2.246, 11.591, 15.808], [1.848, 7.919, 19.129], [5.794, 9.572, 19.623], [0.684, 6.279, 19.472], [3.687, 2.509, 15.894], [0.321, 6.077, 21.749], [5.91, 7.807, 17.614], [1.687, 9.575, 23.22], [6.867, 9.492, 14.742], [0.527, 9.578, 19.594], [8.234, 11.322, 22.852], [6.936, 2.577, 23.231], [9.748, 9.541, 17.819], [5.661, 2.64, 19.455], [4.127, 6.069, 23.27], [0.32, 9.577, 21.745], [5.568, 9.574, 21.751], [8.64, 7.819, 17.745], [8.274, 2.496, 19.311], [5.882, 6.048, 19.577], [8.638, 11.41, 17.472], [7.741, 5.274, 15.355], [0.676, 8.041, 17.48], [4.152, 6.192, 12.505], [4.405, 2.904, 18.821], [-0.226, 1.574, 15.067], [4.573, 9.362, 14.163], [4.104, 4.142, 18.383], [7.971, 8.738, 15.053], [0.352, 2.471, 15.997], [3.388, 10.023, 16.382], [6.694, 4.705, 17.415], [4.497, 1.889, 14.982], [7.336, 2.673, 12.64], [6.594, 5.196, 16.086], [9.855, 6.311, 15.791], [8.62, 6.336, 15.248], [8.904, 9.447, 15.812], [0.93, 11.064, 17.506], [0.468, 8.406, 14.933], [3.515, 1.869, 18.716]]}, "run_times": ["melt and quench of 2 cells with the learned potential PET-MAD, 64 runs (162 atoms): 2,825 to 5,617 s each on 4 vCPUs (AMD EPYC, Intel Xeon).", "r²SCAN relaxation, 127 runs (162 atoms): 125 to 1,172 s each on 16 vCPUs (AMD EPYC, Intel Xeon).", "HSE06 single point, 4 runs (162 atoms): 470 to 717 s each on 16 vCPUs (AMD EPYC, Intel Xeon)."]}